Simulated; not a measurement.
{"material": "MoIr₃ on InGaAs₂(110)", "family": "metallic compounds on III–V and II–VI semiconductors", "design": {"semiconductor": "InGaAs2", "face": "(110)", "contact": "MoIr3"}, "name": "MoIr₃ on InGaAs₂(110)", "semiconductor": "InGaAs2", "semiconductor_face": "(110)", "contact": "MoIr3", "contact_structure": "relaxed from COD 1523680", "contact_space_group": "P6_3/mmc", "spin": "none, so any magnetic order is left out", "terminating_element": null, "segregated_element": null, "method": "Periodic cells of alternating semiconductor and contact, each with two interfaces and its own orientation of the contact, which takes the strain. The learned potential PET-MAD chose each cell's endings and arrangement. Our DFT code then relaxed all but the semiconductor's middle in r²SCAN (PAW, 480 eV). A barrier joins r²SCAN's Fermi level to the bulk's HSE06 band edges through the electrostatic potential in that middle, with spin–orbit coupling in the valence edge. It and the interface energy are means of the cell's two interfaces. The interface energy is against the bulk semiconductor and the strained contact, whose strain energy is the learned potential's, at the chemical potentials given, which are in the middle of any range that is left free, and against the pure element for any added atoms. That with no reservoir has each cell at the potentials that favour it least, of those that the two crystals allow with the difference between the two mixed elements held as given. A relaxation has settled once its forces are under 0.12 eV/Å and the next step promises under 0.03 eV, or once they are under 0.35 eV/Å and two steps have gained under 0.03 eV.", "check_against_measurements": {"summary": "This method failed its comparison with measurements on such contacts. Against 47 published barriers of cleanly laid contacts on III–V crystals, nearly all pure metals and two on an antimony-covered face, it was 0.30 eV off (root mean square), and 0.19 eV too low on average. The difference between two contacts on one crystal was 0.22 eV off, which is worse than the 0.17 eV of predicting none, though the difference between two semiconductors under one metal did beat that. These compounds, the ordered alloys and interface energies are unchecked. So these values are this method's, and aren't known to be a real contact's.", "properties": {}}, "notes": ["with one cell, the barrier is that of the arrangement found, and another search could give a different one", "arsenic's chemical potential is against its layers as r²SCAN relaxed them, which lie much further apart than in grey arsenic", "every interface is clean and at 0 K; the search lets the outer 3 to 4 Å of each crystal mix, which for a reactive metal can take up most or all of the contact, as that may be only 11 Å thick", "the search is short and can miss the lowest arrangement, and the barriers have no image lowering or band bending", "the k-mesh is shifted to leave out the zone's centre, so states at a band's very edge aren't sampled; a negative barrier means that the Fermi level lies in the band, and its size is rough", "VASP supplied the band edges' small steps from the k-mesh to the true extrema, and the spin–orbit shift", "the two mixed elements' chemical potentials differ as the energies of formation of InAs and GaAs do, or as nearly as the contact allows", "InGaAs₂ is an ordered crystal, which stands for the alloy with equal parts"], "caution": "Some of these results are doubtful; see the notes after them.", "electron_barrier_eV": -0.48, "hole_barrier_eV": 1.0, "hse06_band_gap_eV": 0.52, "interface_energy_J_per_m2": 1.21, "interface_energy_with_no_reservoir_J_per_m2": 1.27, "values_are": "means over the cells", "cells_without_a_result": 0, "barrier_standard_error_eV": 0.14, "barrier_standard_error_is": "from the 0.14 eV by which such a contact's cells usually scatter", "chemical_potentials_against_the_elements_eV": {"In": -0.36, "Ga": -0.49, "As": -0.36, "Mo": -0.72, "Ir": -0.24}, "cells": [{"contact_face": "(10-10)", "contact_strains_percent": [4.8, -2.8], "area_angstrom2": 98.4, "formula": "As54Ga28In24Ir72Mo24", "electron_barrier_eV": -0.48, "hole_barrier_eV": 1.0, "interface_energy_J_per_m2": 1.21, "k_mesh": [4, 2, 1], "largest_force_eV_per_angstrom": 0.046, "relaxation_settled": true, "thickest_mixed_layer_angstrom": 0.0, "contact_atoms": 96, "contact_atoms_over_3.6_angstrom_from_the_semiconductors": 64, "structure_from_the_learned_potential": {"lattice_angstrom": [[4.154, 5.92, 0.0], [-12.462, 5.92, 0.0], [5.175, -4.445, 41.413]], "species": ["Ir", "Ir", "Ir", "Ir", "Ir", "Ir", "Ir", "Ir", "Mo", "Mo", "Mo", "Mo", "Ir", "Ir", "Ir", "Ir", "Ir", "Ir", "Ir", "Ir", "Mo", "Mo", "Mo", "Mo", "Ir", "Ir", "Ir", "Ir", "Ir", "Ir", "Ir", "Ir", "As", "Ga", "Ga", "As", "As", "As", "As", "Ga", "Ga", "As", "As", "In", "In", "As", "As", "In", "In", "Ga", "Ga", "Ga", "Ga", "As", "As", "As", "As", "As", "In", "As", "In", "As", "In", "As", "In", "Ga", "As", "Ga", "As", "Ga", "As", "Ga", "As", "As", "In", "As", "In", "As", "In", "As", "In", "Ga", "As", "Ga", "As", "Ga", "As", "Ga", "As", "As", "In", "As", "In", "As", "In", "As", "In", "Ga", "As", "Ga", "As", "Ga", "As", "Ga", "As", "As", "As", "As", "As", "In", "In", "In", "In", "Ga", "Ga", "Ga", "As", "Ga", "As", "As", "As", "In", "As", "In", "As", "In", "As", "As", "In", "Ga", "Ga", "As", "As", "As", "As", "Ga", "Ga", "As", "Ir", "Ir", "Ir", "Ir", "Ir", "Ir", "Ir", "Ir", "Mo", "Mo", "Mo", "Mo", "Ir", "Ir", "Ir", "Ir", "Ir", "Ir", "Ir", "Ir", "Mo", "Mo", "Mo", "Mo", "Ir", "Ir", "Ir", "Ir", "Ir", "Ir", "Ir", "Ir", "Ir", "Ir", "Ir", "Ir", "Ir", "Ir", "Ir", "Ir", "Ir", "Ir", "Ir", "Ir", "Mo", "Mo", "Mo", "Mo", "Mo", "Mo", "Mo", "Mo", "Ir", "Ir", "Ir", "Ir", "Ir", "Ir", "Ir", "Ir", "Ir", "Ir", "Ir", "Ir"], "cartesian_positions_angstrom": [[-6.187, 6.097, -16.508], [-1.014, 7.566, -16.499], [-7.235, 10.538, -16.496], [0.043, 3.142, -16.493], [-9.855, 9.788, -16.501], [-8.819, 5.35, -16.49], [-3.623, 6.826, -16.48], [-2.585, 2.381, -16.47], [-1.79, 4.978, -15.695], [-2.841, 9.429, -15.684], [-8.029, 7.943, -15.686], [3.409, 6.457, -15.68], [-4.383, 4.248, -15.727], [0.834, 5.724, -15.714], [-10.611, 7.212, -15.717], [-5.414, 8.696, -15.714], [-7.453, 5.717, -14.204], [-8.576, 10.142, -14.158], [-1.236, 2.76, -14.154], [-2.338, 7.236, -14.129], [-5.976, 10.891, -14.145], [-4.933, 6.473, -14.142], [0.272, 7.95, -14.13], [1.338, 3.486, -14.081], [-0.495, 5.396, -13.446], [-6.769, 8.401, -13.41], [-5.655, 3.882, -13.379], [-11.889, 6.786, -13.359], [-3.092, 4.619, -13.332], [-9.283, 7.442, -13.326], [2.088, 6.125, -13.274], [-4.187, 9.092, -13.215], [-2.396, 2.348, -12.042], [-8.462, 5.468, -11.894], [-8.512, 11.006, -11.774], [-2.378, 8.348, -11.739], [-10.866, 8.217, -11.694], [-5.432, 7.599, -11.618], [-1.91, 5.881, -11.582], [0.895, 4.826, -11.51], [-4.714, 5.203, -11.478], [-8.324, 4.817, -9.434], [-8.284, 10.352, -9.415], [-2.06, 3.003, -9.449], [-6.085, 8.945, -9.377], [0.106, 4.484, -9.204], [-4.201, 4.511, -9.186], [-2.215, 9.018, -9.137], [-10.338, 8.758, -9.13], [-8.348, 11.78, -7.307], [0.026, 5.958, -7.236], [-8.27, 5.953, -7.241], [-4.185, 5.946, -7.204], [-2.057, 1.381, -7.363], [-6.212, 7.334, -7.307], [-2.103, 7.246, -7.264], [-10.398, 7.15, -7.169], [-8.308, 4.557, -5.193], [-6.231, 8.88, -5.193], [-4.154, 4.557, -5.193], [-6.231, 2.96, -5.193], [-8.308, 10.478, -5.193], [-10.385, 8.88, -5.193], [0.0, 4.557, -5.193], [-2.077, 2.96, -5.193], [-8.308, 5.92, -3.116], [-6.231, 7.283, -3.116], [-4.154, 5.92, -3.116], [-2.077, 7.283, -3.116], [-12.462, 5.92, -3.116], [-10.385, 7.283, -3.116], [0.0, 5.92, -3.116], [-2.077, 1.363, -3.116], [-8.308, 4.557, -1.038], [-6.231, 8.88, -1.038], [-4.154, 4.557, -1.038], [-6.231, 2.96, -1.038], [-8.308, 10.478, -1.038], [-10.385, 8.88, -1.038], [0.0, 4.557, -1.038], [-2.077, 2.96, -1.038], [-8.308, 5.92, 1.038], [-6.231, 7.283, 1.038], [-4.154, 5.92, 1.038], [-2.077, 7.283, 1.038], [-12.462, 5.92, 1.038], [-10.385, 7.283, 1.038], [0.0, 5.92, 1.038], [-2.077, 1.363, 1.038], [-8.308, 4.557, 3.116], [-6.231, 8.88, 3.116], [-4.154, 4.557, 3.116], [-2.077, 8.88, 3.116], [-8.308, 10.478, 3.116], [-10.385, 8.88, 3.116], [0.0, 4.557, 3.116], [-2.077, 2.96, 3.116], [-8.308, 5.92, 5.193], [-6.231, 7.283, 5.193], [-4.154, 5.92, 5.193], [-2.077, 7.283, 5.193], [-12.462, 5.92, 5.193], [-10.385, 7.283, 5.193], [0.0, 5.92, 5.193], [-2.077, 1.363, 5.193], [-8.302, 4.522, 7.243], [-4.172, 4.576, 7.281], [-8.282, 10.476, 7.285], [-0.027, 4.536, 7.292], [-2.115, 2.97, 7.235], [-10.381, 8.907, 7.248], [-6.229, 8.868, 7.253], [-2.061, 8.85, 7.304], [-8.352, 5.928, 9.249], [-4.145, 5.963, 9.331], [-8.274, 11.891, 9.319], [2.049, 7.153, 9.224], [-0.041, 5.842, 9.399], [-6.274, 7.244, 9.335], [-10.363, 7.34, 9.361], [-2.061, 7.282, 9.466], [-2.039, 2.824, 11.198], [-8.371, 4.514, 11.254], [-6.387, 9.024, 11.2], [-4.058, 4.47, 11.284], [-10.231, 8.936, 11.44], [0.022, 4.406, 11.495], [-8.335, 10.75, 11.513], [-2.079, 8.928, 11.529], [-8.881, 5.202, 13.55], [-3.271, 4.81, 13.585], [-6.08, 5.888, 13.661], [-9.606, 7.596, 13.69], [-2.571, 2.286, 13.766], [-6.553, 8.356, 13.801], [-0.226, 5.075, 13.851], [-8.486, 11.383, 13.968], [-2.415, 8.268, 14.123], [-8.354, 9.084, 15.287], [-2.079, 6.116, 15.349], [-0.988, 1.515, 15.401], [-7.259, 4.607, 15.404], [0.56, 6.776, 15.431], [-5.667, 9.792, 15.451], [1.526, 2.472, 15.486], [-4.661, 5.391, 15.521], [-2.831, 3.482, 16.156], [-3.896, 7.942, 16.207], [-9.101, 6.463, 16.216], [2.321, 4.964, 16.22], [-6.506, 7.224, 16.207], [-1.246, 8.669, 16.231], [-0.279, 4.213, 16.236], [-7.467, 11.626, 16.28], [-9.584, 8.69, 17.792], [-3.338, 5.718, 17.792], [1.836, 7.204, 17.795], [-4.4, 10.162, 17.802], [-0.762, 6.448, 17.751], [0.263, 2.013, 17.758], [-5.961, 4.969, 17.768], [-7.013, 9.419, 17.756], [-2.603, 8.294, 18.544], [-7.794, 6.818, 18.551], [-8.835, 11.262, 18.564], [-1.564, 3.86, 18.574], [-4.126, 3.135, 18.567], [1.058, 4.611, 18.572], [-5.185, 7.56, 18.572], [-10.357, 6.09, 18.583], [-1.032, 1.644, 20.162], [-2.063, 6.085, 20.164], [-7.262, 4.6, 20.16], [-8.302, 9.041, 20.151], [-10.886, 8.307, 20.154], [0.538, 6.832, 20.147], [-4.65, 5.346, 20.147], [-5.698, 9.785, 20.153], [2.349, 4.974, 20.948], [-2.84, 3.499, 20.958], [-3.878, 7.938, 20.939], [-9.069, 6.458, 20.949], [-0.247, 4.24, 20.963], [-1.279, 8.682, 20.96], [-6.472, 7.203, 20.958], [-7.513, 11.64, 20.967], [-9.59, 8.679, 22.529], [1.831, 7.2, 22.521], [-3.362, 5.721, 22.525], [-4.396, 10.16, 22.525], [0.276, 2.018, 22.539], [-0.765, 6.46, 22.542], [-5.956, 4.982, 22.532], [-6.997, 9.416, 22.55], [-8.814, 11.265, 23.336], [-1.539, 3.869, 23.334], [-2.578, 8.317, 23.34], [-7.766, 6.828, 23.34], [1.043, 4.602, 23.34], [-4.151, 3.126, 23.327], [-5.181, 7.565, 23.319], [-10.378, 6.079, 23.325]]}, "structure_relaxed_in_r2scan": {"lattice_angstrom": [[4.154, 5.92, 0.0], [-12.462, 5.92, 0.0], [5.177, -4.448, 41.386]], "species": ["Ir", "Ir", "Ir", "Ir", "Ir", "Ir", "Ir", "Ir", "Mo", "Mo", "Mo", "Mo", "Ir", "Ir", "Ir", "Ir", "Ir", "Ir", "Ir", "Ir", "Mo", "Mo", "Mo", "Mo", "Ir", "Ir", "Ir", "Ir", "Ir", "Ir", "Ir", "Ir", "As", "Ga", "Ga", "As", "As", "As", "As", "Ga", "Ga", "As", "As", "In", "In", "As", "As", "In", "In", "Ga", "Ga", "Ga", "Ga", "As", "As", "As", "As", "As", "In", "As", "In", "As", "In", "As", "In", "Ga", "As", "Ga", "As", "Ga", "As", "Ga", "As", "As", "In", "As", "In", "As", "In", "As", "In", "Ga", "As", "Ga", "As", "Ga", "As", "Ga", "As", "As", "In", "As", "In", "As", "In", "As", "In", "Ga", "As", "Ga", "As", "Ga", "As", "Ga", "As", "As", "As", "As", "As", "In", "In", "In", "In", "Ga", "Ga", "Ga", "As", "Ga", "As", "As", "As", "In", "As", "In", "As", "In", "As", "As", "In", "Ga", "Ga", "As", "As", "As", "As", "Ga", "Ga", "As", "Ir", "Ir", "Ir", "Ir", "Ir", "Ir", "Ir", "Ir", "Mo", "Mo", "Mo", "Mo", "Ir", "Ir", "Ir", "Ir", "Ir", "Ir", "Ir", "Ir", "Mo", "Mo", "Mo", "Mo", "Ir", "Ir", "Ir", "Ir", "Ir", "Ir", "Ir", "Ir", "Ir", "Ir", "Ir", "Ir", "Ir", "Ir", "Ir", "Ir", "Ir", "Ir", "Ir", "Ir", "Mo", "Mo", "Mo", "Mo", "Mo", "Mo", "Mo", "Mo", "Ir", "Ir", "Ir", "Ir", "Ir", "Ir", "Ir", "Ir", "Ir", "Ir", "Ir", "Ir"], "cartesian_positions_angstrom": [[-6.202, 6.103, -16.521], [-1.019, 7.569, -16.508], [-7.238, 10.556, -16.497], [0.036, 3.16, -16.492], [-9.856, 9.8, -16.515], [-8.819, 5.359, -16.5], [-3.624, 6.828, -16.479], [-2.587, 2.384, -16.482], [-1.793, 4.988, -15.674], [-2.842, 9.431, -15.674], [-8.029, 7.936, -15.633], [3.406, 6.47, -15.657], [-4.388, 4.253, -15.714], [0.827, 5.725, -15.718], [-10.614, 7.228, -15.71], [-5.419, 8.689, -15.704], [-7.464, 5.714, -14.24], [-8.589, 10.148, -14.222], [-1.26, 2.762, -14.17], [-2.348, 7.253, -14.174], [-5.976, 10.895, -14.146], [-4.956, 6.486, -14.135], [0.283, 7.959, -14.112], [1.329, 3.487, -14.076], [-0.503, 5.432, -13.432], [-6.774, 8.462, -13.38], [-5.662, 3.879, -13.356], [-11.885, 6.8, -13.363], [-3.101, 4.655, -13.324], [-9.293, 7.423, -13.308], [2.101, 6.103, -13.281], [-4.179, 9.067, -13.198], [-2.449, 2.314, -12.048], [-8.452, 5.438, -11.926], [-8.425, 10.937, -11.832], [-2.358, 8.326, -11.696], [-10.876, 8.194, -11.669], [-5.456, 7.653, -11.577], [-1.886, 5.818, -11.521], [0.913, 4.793, -11.534], [-4.734, 5.26, -11.502], [-8.318, 4.838, -9.426], [-8.272, 10.363, -9.413], [-2.056, 3.03, -9.462], [-6.076, 8.956, -9.338], [0.143, 4.467, -9.193], [-4.208, 4.534, -9.203], [-2.217, 9.029, -9.14], [-10.295, 8.738, -9.123], [-8.358, 11.78, -7.324], [0.028, 5.953, -7.253], [-8.268, 5.946, -7.242], [-4.178, 5.943, -7.217], [-2.064, 1.395, -7.36], [-6.209, 7.326, -7.28], [-2.098, 7.254, -7.257], [-10.397, 7.143, -7.147], [-8.308, 4.557, -5.193], [-6.231, 8.88, -5.193], [-4.154, 4.557, -5.193], [-6.231, 2.96, -5.193], [-8.308, 10.478, -5.193], [-10.385, 8.88, -5.193], [0.0, 4.557, -5.193], [-2.077, 2.96, -5.193], [-8.308, 5.92, -3.116], [-6.231, 7.283, -3.116], [-4.154, 5.92, -3.116], [-2.077, 7.283, -3.116], [-12.462, 5.92, -3.116], [-10.385, 7.283, -3.116], [0.0, 5.92, -3.116], [-2.077, 1.363, -3.116], [-8.308, 4.557, -1.038], [-6.231, 8.88, -1.038], [-4.154, 4.557, -1.038], [-6.231, 2.96, -1.038], [-8.308, 10.478, -1.038], [-10.385, 8.88, -1.038], [0.0, 4.557, -1.038], [-2.077, 2.96, -1.038], [-8.308, 5.92, 1.038], [-6.231, 7.283, 1.038], [-4.154, 5.92, 1.038], [-2.077, 7.283, 1.038], [-12.462, 5.92, 1.038], [-10.385, 7.283, 1.038], [0.0, 5.92, 1.038], [-2.077, 1.363, 1.038], [-8.308, 4.557, 3.116], [-6.231, 8.88, 3.116], [-4.154, 4.557, 3.116], [-2.077, 8.88, 3.116], [-8.308, 10.478, 3.116], [-10.385, 8.88, 3.116], [0.0, 4.557, 3.116], [-2.077, 2.96, 3.116], [-8.308, 5.92, 5.193], [-6.231, 7.283, 5.193], [-4.154, 5.92, 5.193], [-2.077, 7.283, 5.193], [-12.462, 5.92, 5.193], [-10.385, 7.283, 5.193], [0.0, 5.92, 5.193], [-2.077, 1.363, 5.193], [-8.294, 4.527, 7.237], [-4.169, 4.587, 7.278], [-8.275, 10.472, 7.261], [-0.025, 4.551, 7.286], [-2.113, 2.975, 7.249], [-10.384, 8.91, 7.254], [-6.219, 8.858, 7.271], [-2.056, 8.845, 7.326], [-8.344, 5.922, 9.26], [-4.136, 5.96, 9.35], [-8.268, 11.873, 9.305], [2.059, 7.144, 9.203], [-0.044, 5.847, 9.418], [-6.266, 7.246, 9.34], [-10.361, 7.33, 9.332], [-2.06, 7.298, 9.479], [-1.987, 2.8, 11.196], [-8.377, 4.535, 11.266], [-6.388, 9.029, 11.218], [-4.009, 4.454, 11.27], [-10.225, 8.944, 11.402], [0.036, 4.424, 11.496], [-8.328, 10.765, 11.496], [-2.067, 8.965, 11.552], [-8.898, 5.252, 13.574], [-3.256, 4.782, 13.615], [-6.054, 5.812, 13.59], [-9.626, 7.646, 13.651], [-2.585, 2.267, 13.743], [-6.525, 8.314, 13.768], [-0.128, 5.004, 13.909], [-8.464, 11.352, 13.999], [-2.463, 8.233, 14.126], [-8.346, 9.058, 15.273], [-2.07, 6.102, 15.356], [-1.001, 1.493, 15.381], [-7.269, 4.649, 15.4], [0.562, 6.79, 15.437], [-5.68, 9.796, 15.43], [1.52, 2.539, 15.453], [-4.675, 5.426, 15.508], [-2.842, 3.481, 16.156], [-3.89, 7.953, 16.192], [-9.125, 6.479, 16.208], [2.32, 4.967, 16.221], [-6.516, 7.246, 16.257], [-1.274, 8.671, 16.245], [-0.298, 4.222, 16.297], [-7.48, 11.627, 16.318], [-9.589, 8.684, 17.78], [-3.343, 5.716, 17.794], [1.83, 7.215, 17.788], [-4.406, 10.172, 17.787], [-0.762, 6.463, 17.731], [0.265, 2.011, 17.704], [-5.965, 4.981, 17.753], [-7.013, 9.423, 17.751], [-2.604, 8.299, 18.555], [-7.797, 6.823, 18.554], [-8.834, 11.274, 18.576], [-1.56, 3.87, 18.59], [-4.134, 3.152, 18.568], [1.054, 4.628, 18.574], [-5.19, 7.56, 18.585], [-10.374, 6.094, 18.598], [-1.025, 1.653, 20.151], [-2.069, 6.09, 20.153], [-7.266, 4.6, 20.143], [-8.301, 9.041, 20.132], [-10.894, 8.324, 20.14], [0.532, 6.849, 20.132], [-4.656, 5.347, 20.145], [-5.703, 9.793, 20.144], [2.344, 4.974, 20.935], [-2.842, 3.506, 20.948], [-3.887, 7.949, 20.929], [-9.078, 6.463, 20.948], [-0.25, 4.243, 20.967], [-1.285, 8.683, 20.963], [-6.473, 7.209, 20.958], [-7.518, 11.638, 20.968], [-9.592, 8.682, 22.505], [1.828, 7.201, 22.488], [-3.362, 5.728, 22.494], [-4.4, 10.161, 22.504], [0.27, 2.023, 22.518], [-0.768, 6.459, 22.531], [-5.96, 4.986, 22.51], [-7.006, 9.424, 22.53], [-8.82, 11.271, 23.319], [-1.545, 3.883, 23.32], [-2.582, 8.332, 23.329], [-7.774, 6.828, 23.32], [1.044, 4.603, 23.332], [-4.141, 3.131, 23.315], [-5.184, 7.565, 23.306], [-10.382, 6.084, 23.313]]}}], "notes_on_the_results": {"notes": ["at electron barriers under 0.17 eV the Fermi level is inside r²SCAN's own conduction band, whose electrons may hold the barrier up", "the search could add or remove atoms at the chemical potentials given, as if from a reservoir, and the interface energy includes what that gained; had the two crystals been their only source, with pure elements left over or the alloy's proportions shifted, the same cells would give 1.27 J/m², or less if those elements reacted in turn", "the calculated gap is 0.2 to 0.4 eV narrower than the measured one"]}, "run_times": ["structure search with the learned potential PET-MAD, 3 runs (152 to 202 atoms): 471 to 738 s each on 16 vCPUs (Intel Xeon).", "r²SCAN relaxation in our DFT code (202 atoms): 465 s on 60 vCPUs (Intel Xeon).", "r²SCAN single point in our DFT code (202 atoms): 1,318 s on 60 vCPUs (Intel Xeon)."]}